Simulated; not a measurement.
{"formula": "Cs2Ca2US6", "space_group": "C2/m", "property": "refractive index and optical absorption", "method": {"name": "r²SCAN+rVV10 by independent particles, moved to HSE06's gap, without excitons, local fields, phonons or spin–orbit coupling", "program": "dft", "known_error": "In our tests on 54 crystals with direct gaps over 1.2 eV, it missed the refractive index measured below the gap by 3% on average, while Abbe numbers were about a quarter too high, and absorption near the edge was often only half the measured."}, "notes": ["With an empty 5f shell, the real absorption can begin far under HSE06's gap. UO₃'s begins about 1 eV under it (Wei et al., Chem. Sci. 16, 6744, 2025), and uranyl salts absorb from 2.5 eV (Skrodzki et al., Sci. Rep. 8, 11629, 2018), though our HSE06 gives UO₂F₂ a gap of 5.0 eV. If p, d or f levels of uranium form a band edge, spin–orbit coupling mixes them, which can brighten a weak or forbidden transition, though not one that parity forbids, and can shrink the spread between polarisations. r²SCAN+rVV10 misplaces the f levels of uranium, so the transitions from or to them are unreliable.", "The onsets share the error of HSE06's gap. In our three tests on gaps that end in an empty f level, HSE06 without spin–orbit coupling lay 0 to 1.1 eV above the measured optical gap.", "Coordinates of k are in the reciprocal axes of the conventional cell.", "The remaining notes are on the crystal's structure and ground state.", "The gap in r²SCAN+rVV10 is typically 20 to 30% too narrow, by our tests.", "With spin–orbit coupling a gap in r²SCAN+rVV10 is usually too narrow, so it needn't be nearer the real one than the gap without."], "caution": "Some of these results are doubtful; see the notes after them.", "values": {"refractive_index_at_long_wavelengths": 2.12, "electronic_permittivity": 4.51, "refractive_index_at_589_nm": 2.27, "refractive_index_at_589_nm_by_polarisation": {"nearly perpendicular to the ab plane": 2.2, "at 5° from a": 2.3, "along b": 2.32}, "birefringence_at_long_wavelengths": 0.08, "birefringence_at_589_nm": 0.122, "abbe_number": null, "onset_of_direct_absorption_at_1_per_μm_eV": 2.92, "onset_above_band_gap_eV": 0.4, "onset_of_direct_absorption_at_10_per_μm_eV": 3.03, "direct_absorption_at_589_nm_per_μm": 0, "efficiency_of_an_ideal_solar_cell_0.5_μm_thick_by_direct_absorption_percent": 6.9}, "structure": {"cell": {"a": 6.991, "b": 12.008, "c": 8.471, "beta": 107.08}, "sites": [["Cs", "4g", 0, 0.1742, 0], ["Ca", "4h", 0, 0.3339, 0.5], ["U", "2c", 0, 0, 0.5], ["S", "4i", 0.2394, 0, 0.3215], ["S", "8j", 0.2159, 0.1523, 0.6796]], "relaxed_in": "r²SCAN+rVV10", "starting_structure": "a calculated one from the Alexandria database"}, "ground_state": {"method": "r²SCAN+rVV10", "program": "dft", "energy_above_hull_meV_per_atom": 35, "magnetic_order": "none"}, "notes_on_the_results": {"notes": ["Every transition is moved up by 1.19 eV, which makes the least direct gap 2.52 eV, as in HSE06. That is also its band gap.", "The transition across r²SCAN+rVV10's least direct gap, at the zone-boundary point k = (0, 1, 0), is forbidden or nearly so: its Kane energy 2|p|²/m is under 0.01 eV. The first transition at that point whose mean Kane energy is 1 eV or more lies 2.72 eV higher.", "Direct absorption that is under 1 per μm, but can still matter in a thick piece, begins at the least direct gap of 2.52 eV.", "Some polarisation reaches 1 per μm at 2.60 eV, but from 2.69 to 2.90 eV none does, and only at 2.98 eV do they all. The first polarisation lies along b and the last along c, 90° apart. In between, the strongest absorption falls back to 0.16 per μm, at 2.77 eV.", "Up to 10 eV, the mean ε₂, smoothed by 0.1 eV, has peaks of 3.7 at 3.4 eV, 7.8 at 5.6 eV, 3.3 at 6.9 eV and 5.4 at 8.7 eV.", "The mean index rises by 0.1774 from 656 to 486 nm, for an Abbe number of 7.2, which doesn't count, since the crystal absorbs at or near those wavelengths.", "Sunlight (AM1.5G) offers 5.9 mA/cm² above the band gap of 2.52 eV, of which a film 500 nm thick on a mirror, with no reflection at its front, absorbs 3.4. With only the radiative loss of a perfect absorber with that gap, a film's efficiency would be 6.9%.", "Spin–orbit coupling, which is left out, narrows the least direct gap by 0.18 eV, and may move the onsets by as much.", "A weaker band lies below the main absorption, and the onset at 1 per μm may be either's."]}, "run_times": {"this_property": ["HSE06 single point with band energies (11 atoms, 48 k-points, bands at 3 k-points): 2.6 min on 16 vCPUs (Intel Xeon).", "r²SCAN+rVV10 single point with independent-particle optics (11 atoms, 48 k-points, 126 bands, k·p interpolation between the k-points): 82 s on 4 vCPUs (Intel Xeon).", "r²SCAN+rVV10 single point with independent-particle optics (11 atoms, 48 k-points, 1 k-point for the optics, 40 empty bands): 50 s on 4 vCPUs (Intel Xeon).", "Together these used 51 vCPU-minutes."]}}